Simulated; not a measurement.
{"film": "amorphous silicon oxycarbide with 9% C and no H", "guest": "W", "charge": "+1", "method": "Plane-wave PAW DFT in our DFT code, at Γ, in fixed periodic cells with one added atom of the guest. Many starts were proposed by a learned potential, and r²SCAN found every structure here, with a cutoff of 330 eV, coarse grids and a held total spin. Energies are single points at those structures, with a free spin and the program's search for lower electronic states, in r²SCAN, r²SCAN+rVV10 and PBEsol at 570 eV, and in HSE06 and DD-PBE0 at 510 eV. (The cutoffs are smooth, and the program's warnings quote their upper ends, 10% higher.) Another method may prefer another site, spin or path than r²SCAN's. DD-PBE0 is PBE0 with 1/ε∞ of exact exchange, here 0.39. A full shell with a wide gap was tested for a magnetic state only in r²SCAN. There is no spin–orbit coupling, and no thermal or zero-point term. A cell's highest filled and lowest empty Kohn–Sham levels are given where they lie at the guest, shifted for its images, which can put them outside the gap.", "cells": "The film is modelled by 5 periodic cells, with no surface, which were chosen from 12 for a low energy and a wide gap. Each was built from chosen groups, with no dangling bond, by Wooten, Winer and Weaire's bond switching on our own rough springs, at a chosen 2.3 g/cm³, so its chemistry is assumed, and a deposited film has more defects. The learned potential PET-MAD-S 1.6 then relaxed each, with or without a brief anneal, and kept whichever of 50 or more local disturbances lowered it, and r²SCAN+rVV10 relaxed it to zero stress. This record uses 3 of them.", "check_against_measurements": "This film and charge haven't been checked. In the method's main check, which it missed, singly charged ions' barriers in SiO₂ and As₂Se₃ were about a quarter too low. Six looser comparisons were from 56% too low to 31% too high, and four disputed or doubtful measurements were missed by factors of 2 to 9.", "known_errors": "Cells' barriers scatter by a median 21% of their mean. A missed chain leaves a barrier too high, and a missed site too low. Searched twice as hard from another seed, 11 barriers under 2.8 eV moved by a mean of 7% (37% at worst). Higher ones are usually too high: 11 moved by a mean of 12% (39% at worst), mostly downwards. The RPA, at r²SCAN's structures, differed from 113 full shells' barriers by a mean of 4%, and VASP's r²SCAN from 14 barriers by 1%. In cells four times as large, 9 barriers at charge +1 moved by a mean of 1.4%, and 3 other saddles weren't found again. Real films have rarer and deeper traps, and other defects, than a few small cells do.", "film_alone": {"atoms_in_a_cell": {"Si": 42, "C": 10, "O": 64}, "density_g_per_cm3": 2.38, "r²SCAN_permittivity_at_Γ_as_a_median_of_three_cells": {"static": 4.67, "optical": 2.57}, "gap_at_Γ_eV": {"r²SCAN": 5.34, "r²SCAN+rVV10": 5.29, "PBEsol": 4.69, "HSE06": 6.15, "DD-PBE0": 8.11}}, "definitions": "A cell's barrier is the highest top on the lowest chain of hops found that takes the guest from its lowest site to a site at least 10 Å away, and counts from the lowest site. The search, in r²SCAN, pulled the guest from the low sites in many directions, ran elastic bands between some of them, converged the saddles that mattered, and relaxed to both sides of each. The other methods were run only at the first site and r²SCAN's one or two highest tops, so they can miss their own highest. It's that atom's own barrier, with no field and no other defect. The charge is the whole cell's, and the barrier has no correction for its images. The film's strain energy is that of its atoms as they stand, with the guest taken away, over the untouched film. Its lasting change compares the last site with the first, each emptied and relaxed. Two of the film's atoms count as bonded up to 0.33 Å over their covalent radii's sum, unless both are Si, Ge, B or P and they share two or more N, O or C neighbours. A bond is listed as broken or made only if their distance also changes by over 0.5 Å, and a metal's contacts with metals, Si or Ge aren't listed.", "this_charge's_mean_energy_over_the_stablest_at_mid-gap_eV": {"r²SCAN": 0.31, "HSE06": 0.17}, "mean_barrier_eV": {"r²SCAN": 3.17, "r²SCAN+rVV10": 3.15, "PBEsol": 3.1, "HSE06": 3.26, "DD-PBE0": 3.35}, "methods_spread_percent_of_r²SCAN's": 8, "methods_agree_on_the_cells'_order": true, "rates": {"about": "log₁₀ of the rate a second of such a move, from each method's mean barrier, with an assumed prefactor of 10¹³ a second, no field, and the film and the charge unchanged. An error of 0.2 eV is 1.5 powers of ten at 400 °C.", "100 °C": {"r²SCAN": -29.8, "r²SCAN+rVV10": -29.5, "PBEsol": -28.9, "HSE06": -31.0, "DD-PBE0": -32.2, "r²SCAN's_slowest_and_fastest_cells": [-32.9, -25.9]}, "400 °C": {"r²SCAN": -10.7, "r²SCAN+rVV10": -10.6, "PBEsol": -10.2, "HSE06": -11.4, "DD-PBE0": -12.1, "r²SCAN's_slowest_and_fastest_cells": [-12.4, -8.6]}}, "by_cell": {"cell 1": {"search": "8 paths that a learned potential proposed, 779 pulls (197 of them drawing together atoms of the film that had lost a bond) and 23 bands met 262 sites and 70 converged saddles, in 25,189 force calls, of which the last 7,928 gained little or nothing.", "barrier_eV": {"r²SCAN": 3.4, "r²SCAN+rVV10": 3.36, "PBEsol": 3.34, "HSE06": 3.53, "DD-PBE0": 3.55}, "r²SCAN": {"lowest_site": {"film's_bonds_changed": {"broken": {"Si–C": 2, "Si–O": 1}, "made": {"Si–Si": 1, "Si–O": 1}}, "neighbours_Å": "O 1.89, C 2.18, C 2.23, Si 2.41, Si 2.58, O 2.76", "guest's_Bader_charge_e": 1.27, "cell's_moment_μB": 1.0, "guest's_Hirshfeld_moment_μB": 0.64, "highest_filled_level": {"over_the_film's_valence_edge_eV": 1.13, "share_on_the_guest": 0.5}, "lowest_empty_level": {"over_the_film's_valence_edge_eV": 2.2, "share_on_the_guest": 0.53}, "film's_strain_energy_eV": 8.84, "atoms_within_3.6_Å_of_the_guest_xyz": "O 1.16 -1.35 -0.64; C -2.03 0.77 0.17; C 0.04 0.78 2.08; Si 1.66 1.74 -0.06; Si 0.06 1.82 -1.83; Si -1.74 0.27 1.95; O -1.36 -1.09 -2.14; O -1.79 -1.37 1.94; O 1.73 2.14 -1.65; Si -2.01 2.58 -0.05; Si 0.02 2.63 2.00; O 2.87 1.36 0.92; O 2.34 -1.09 2.11; O 0.11 -3.13 1.23; O 1.03 3.25 0.68; O -0.59 1.23 -3.20; Si -0.61 -0.38 -3.42; Si 1.73 -2.68 -1.44; O 0.95 -0.74 -3.36"}, "highest_top": {"distance_from_the_lowest_site_Å": 2.7, "film's_bonds_changed_since_then": {"broken": {"Si–C": 2, "Si–O": 1}, "made": {"Si–C": 2, "Si–O": 1}}, "neighbours_Å": "C 2.00, O 2.06, Si 2.36, Si 2.37, O 2.44, C 2.52, O 2.69, O 2.82", "guest's_Bader_charge_e": 0.68, "cell's_moment_μB": 1.0, "guest's_Hirshfeld_moment_μB": 0.73, "highest_filled_level": {"over_the_film's_valence_edge_eV": 1.29, "share_on_the_guest": 0.55}, "lowest_empty_level": {"over_the_film's_valence_edge_eV": 2.86, "share_on_the_guest": 0.52}, "film's_strain_energy_eV": 6.37, "atoms_within_3.6_Å_of_the_guest_xyz": "C -0.74 1.55 -1.02; O 1.82 -0.86 -0.42; Si -0.52 0.76 2.17; Si 2.12 0.80 -0.70; O -2.24 -0.63 -0.72; C 1.19 1.32 1.79; O 0.69 -2.19 1.40; Si 0.31 1.00 -2.53; O -0.68 -2.55 -1.00; Si -2.51 1.01 -0.95; O 0.26 -0.61 -2.90; Si 2.17 -1.89 0.83; Si -2.12 -2.20 -0.31; O -0.68 -0.64 3.00; O 1.89 1.35 -2.21; Si -0.67 -2.12 2.33; O -1.90 -2.31 1.29; Si -0.83 3.34 -0.61; O -1.62 1.89 2.58"}, "hops": [{"top_eV": 3.4, "top_is": "the highest point of a pull or a band, as no saddle converged", "neighbours_at_the_top_Å": "C 2.00, O 2.06, Si 2.36, Si 2.37, O 2.44, C 2.52, O 2.69, O 2.82", "next_site_eV": 2.32, "neighbours_there_Å": "C 1.90, C 2.21, Si 2.34, O 2.36, Si 2.52", "guest_moves_Å": 3.9, "film's_largest_move_Å": 1.8, "lesser_sites_passed": 9}, {"top_eV": 2.97, "neighbours_at_the_top_Å": "C 1.89, C 2.17, Si 2.49, Si 2.57, O 2.75", "next_site_eV": 2.31, "neighbours_there_Å": "C 1.84, C 2.25, Si 2.37, Si 2.46, C 2.71", "guest_moves_Å": 1.1, "film's_largest_move_Å": 1.6, "lesser_sites_passed": 2}, {"top_eV": 3.27, "neighbours_at_the_top_Å": "C 1.91, C 2.12, O 2.38, Si 2.40", "next_site_eV": 2.28, "neighbours_there_Å": "O 2.22, C 2.23, O 2.24, O 2.33, O 2.36, Si 2.42, O 2.64", "guest_moves_Å": 2.6, "film's_largest_move_Å": 1.2, "lesser_sites_passed": 4}, {"top_eV": 3.1, "neighbours_at_the_top_Å": "O 2.13, O 2.22, Si 2.26, O 2.30, O 2.38, C 2.74", "next_site_eV": 1.32, "neighbours_there_Å": "O 1.94, O 2.19, O 2.21, O 2.35, Si 2.44", "guest_moves_Å": 1.9, "film's_largest_move_Å": 0.7, "lesser_sites_passed": 2}, {"top_eV": 3.24, "neighbours_at_the_top_Å": "O 2.03, O 2.09", "next_site_eV": 1.66, "neighbours_there_Å": "O 1.84, O 2.19, O 2.36, Si 2.44", "guest_moves_Å": 3.0, "film's_largest_move_Å": 1.1, "lesser_sites_passed": 2}, {"top_eV": 2.55, "neighbours_at_the_top_Å": "O 1.88, O 2.16, Si 2.42, O 2.81", "next_site_eV": 2.54, "neighbours_there_Å": "O 1.87, O 2.13, Si 2.43", "guest_moves_Å": 1.7, "film's_largest_move_Å": 0.7, "lesser_sites_passed": 1}], "film's_bonds_changed_at_the_end": {"broken": {"Si–Si": 1, "Si–O": 2}, "made": {"Si–C": 2, "Si–O": 1}}, "lasting_change_in_the_film_eV": 0.0}}, "cell 2": {"search": "9 paths that a learned potential proposed, 878 pulls (234 of them drawing together atoms of the film that had lost a bond) and 18 bands met 314 sites and 69 converged saddles, in 27,641 force calls, of which the last 7,674 gained little or nothing.", "barrier_eV": {"r²SCAN": 2.88, "r²SCAN+rVV10": 2.87, "PBEsol": 2.88, "HSE06": 2.92, "DD-PBE0": 2.96}, "r²SCAN": {"lowest_site": {"film's_bonds_changed": {"broken": {"Si–C": 1, "Si–O": 2}}, "neighbours_Å": "O 1.84, O 1.90, O 2.16, C 2.17, O 2.31, Si 2.43", "guest's_Bader_charge_e": 1.79, "cell's_moment_μB": 1.0, "guest's_Hirshfeld_moment_μB": 0.71, "highest_filled_level": {"over_the_film's_valence_edge_eV": 1.24, "share_on_the_guest": 0.56}, "lowest_empty_level": {"over_the_film's_valence_edge_eV": 2.78, "share_on_the_guest": 0.49}, "film's_strain_energy_eV": 10.47, "atoms_within_3.6_Å_of_the_guest_xyz": "O -1.52 -0.80 0.66; O 1.67 -0.22 0.88; O 0.09 1.85 1.11; C -0.29 1.16 -1.80; O 0.62 -2.23 0.04; Si -0.36 -0.58 -2.33; Si 2.14 -1.78 0.55; Si -3.10 -0.52 0.28; Si -1.97 1.94 -1.58; Si 1.53 1.95 2.24; O 1.96 2.54 -1.15; O -1.81 2.92 -0.29; Si -0.80 3.24 0.88; Si 0.42 -3.14 -1.38; C 0.92 -1.94 -2.77; Si 0.90 2.43 -2.37"}, "highest_top": {"distance_from_the_lowest_site_Å": 7.9, "film's_bonds_changed_since_then": {"broken": {"Si–O": 1}, "made": {"Si–C": 1, "Si–O": 2}}, "neighbours_Å": "O 1.83, O 2.15, O 2.28, Si 2.36, O 2.36", "guest's_Bader_charge_e": 1.39, "cell's_moment_μB": 1.0, "guest's_Hirshfeld_moment_μB": 0.75, "highest_filled_level": {"over_the_film's_valence_edge_eV": 1.13, "share_on_the_guest": 0.65}, "lowest_empty_level": {"over_the_film's_valence_edge_eV": 2.73, "share_on_the_guest": 0.63}, "film's_strain_energy_eV": 6.86, "atoms_within_3.6_Å_of_the_guest_xyz": "O 1.43 0.31 -1.10; O -1.07 -1.83 0.38; O 0.92 0.71 1.96; Si -1.29 -1.39 -1.40; O -1.24 1.98 -0.36; Si 0.84 0.56 -2.63; Si -1.85 1.24 -1.82; O -2.52 -0.30 -1.73; O -0.55 1.39 -2.80; Si 1.07 -0.50 3.09; Si -0.59 -2.91 1.56; Si 0.89 2.34 2.27; C -0.19 -1.83 3.09"}, "hops": [{"top_eV": 2.5, "neighbours_at_the_top_Å": "O 2.01, O 2.17, O 2.21, Si 2.27, O 2.34", "next_site_eV": 0.22, "neighbours_there_Å": "O 1.82, O 2.10, Si 2.38, O 2.52", "guest_moves_Å": 2.5, "film's_largest_move_Å": 2.5, "lesser_sites_passed": 9}, {"top_eV": 1.21, "neighbours_at_the_top_Å": "O 1.75, O 2.09, Si 2.46, O 2.68", "next_site_eV": 0.19, "neighbours_there_Å": "O 1.67, O 2.13, Si 2.52, Si 2.52", "guest_moves_Å": 0.4, "film's_largest_move_Å": 1.9}, {"top_eV": 2.68, "neighbours_at_the_top_Å": "O 2.16, O 2.18, O 2.20, Si 2.25, O 2.26", "next_site_eV": 1.75, "neighbours_there_Å": "O 1.88, O 2.11, O 2.38, Si 2.43", "guest_moves_Å": 1.8, "film's_largest_move_Å": 2.3, "lesser_sites_passed": 1}, {"top_eV": 2.86, "neighbours_at_the_top_Å": "O 1.78, O 2.08, Si 2.44", "next_site_eV": 0.81, "neighbours_there_Å": "O 1.67, O 2.15, O 2.43, Si 2.45, Si 2.57", "guest_moves_Å": 0.2, "film's_largest_move_Å": 2.5}, {"top_eV": 2.48, "neighbours_at_the_top_Å": "O 1.85, Si 2.47, O 2.48", "next_site_eV": 1.65, "neighbours_there_Å": "O 1.80, O 2.18, O 2.24, Si 2.42", "guest_moves_Å": 3.6, "film's_largest_move_Å": 2.5, "lesser_sites_passed": 4}, {"top_eV": 2.88, "neighbours_at_the_top_Å": "O 1.83, O 2.15, O 2.28, Si 2.36, O 2.36", "next_site_eV": 1.77, "neighbours_there_Å": "O 1.93, O 2.13, O 2.30, O 2.31, Si 2.42, O 2.58", "guest_moves_Å": 4.7, "film's_largest_move_Å": 1.7, "lesser_sites_passed": 2}], "film's_bonds_changed_at_the_end": {"broken": {"Si–O": 1}, "made": {"Si–C": 1, "Si–O": 2}}, "lasting_change_in_the_film_eV": 0.0}}, "cell 3": {"search": "9 paths that a learned potential proposed, 328 pulls (56 of them drawing together atoms of the film that had lost a bond) and 8 bands met 175 sites and 37 converged saddles, in 13,196 force calls, of which the last 7,610 gained little or nothing.", "barrier_eV": {"r²SCAN": 3.22, "r²SCAN+rVV10": 3.22, "PBEsol": 3.08, "HSE06": 3.33, "DD-PBE0": 3.52}, "r²SCAN": {"lowest_site": {"film's_bonds_changed": {"broken": {"Si–C": 2}}, "neighbours_Å": "C 2.12, O 2.13, C 2.17, O 2.33, O 2.38", "guest's_Bader_charge_e": 1.59, "cell's_moment_μB": 3.0, "guest's_Hirshfeld_moment_μB": 2.44, "highest_filled_level": {"over_the_film's_valence_edge_eV": 1.26, "share_on_the_guest": 0.66}, "lowest_empty_level": {"over_the_film's_valence_edge_eV": 3.32, "share_on_the_guest": 0.61}, "film's_strain_energy_eV": 4.14, "atoms_within_3.6_Å_of_the_guest_xyz": "C 0.32 2.00 0.62; O 1.60 -0.75 1.20; C -2.16 -0.20 -0.01; O -0.61 -2.16 0.61; O -0.95 1.43 -1.64; Si -2.18 0.26 -1.79; Si -0.97 2.69 -0.49; Si -2.28 -1.90 0.56; Si -0.14 1.87 2.40; Si -2.74 1.12 1.19; Si 2.23 -2.25 0.76; O 1.88 -2.56 -0.77; O -1.70 1.35 2.46; O 0.69 0.67 3.17; O -1.54 -0.91 -2.79; Si 1.97 2.77 0.46; Si 2.01 -0.21 2.88"}, "highest_top": {"distance_from_the_lowest_site_Å": 2.7, "film's_bonds_changed_since_then": {"broken": {"Si–O": 2}, "made": {"Si–C": 2}}, "neighbours_Å": "O 1.91, O 2.21, O 2.24, O 2.25, O 2.41, Si 2.46", "guest's_Bader_charge_e": 1.47, "cell's_moment_μB": 1.0, "guest's_Hirshfeld_moment_μB": 1.66, "highest_filled_level": {"over_the_film's_valence_edge_eV": 1.15, "share_on_the_guest": 0.68}, "lowest_empty_level": {"over_the_film's_valence_edge_eV": 2.74, "share_on_the_guest": 0.05}, "film's_strain_energy_eV": 8.12, "atoms_within_3.6_Å_of_the_guest_xyz": "O 1.07 1.38 0.77; O -1.12 1.90 -0.12; O 2.09 -0.44 -0.66; O 0.01 -1.53 -1.65; O -2.17 -0.93 -0.49; Si 0.58 0.86 -2.23; Si 0.51 2.63 -0.13; Si -1.58 -1.17 -2.12; C -1.39 0.58 -2.64; Si -2.18 1.86 -1.45; Si 0.56 -3.11 -1.42; C 0.86 2.72 -1.97; Si 2.86 -1.62 -1.46"}, "hops": [{"top_eV": 2.4, "neighbours_at_the_top_Å": "C 2.13, C 2.13, O 2.31, O 2.33, Si 3.14", "next_site_eV": 0.85, "neighbours_there_Å": "C 2.08, C 2.19, O 2.30, Si 2.41, O 2.87", "guest_moves_Å": 0.4, "film's_largest_move_Å": 1.4}, {"top_eV": 3.16, "neighbours_at_the_top_Å": "O 2.00, O 2.12, Si 2.41", "next_site_eV": 1.59, "neighbours_there_Å": "O 1.85, O 1.89, O 2.23, O 2.39, Si 2.72", "guest_moves_Å": 3.2, "film's_largest_move_Å": 1.9, "lesser_sites_passed": 8}, {"top_eV": 2.96, "neighbours_at_the_top_Å": "O 1.82, O 1.82", "next_site_eV": 1.39, "neighbours_there_Å": "O 1.88, O 1.90, O 2.11, O 2.30, Si 2.56", "guest_moves_Å": 1.9, "film's_largest_move_Å": 0.8, "lesser_sites_passed": 3}, {"top_eV": 3.22, "top_is": "the highest point of a pull or a band, as no saddle converged", "neighbours_at_the_top_Å": "O 1.91, O 2.21, O 2.24, O 2.25, O 2.41, Si 2.46", "next_site_eV": 1.61, "neighbours_there_Å": "O 1.91, O 2.27, Si 2.45, O 2.51, O 2.54", "guest_moves_Å": 1.7, "film's_largest_move_Å": 2.4}, {"top_eV": 2.86, "neighbours_at_the_top_Å": "O 2.51, O 2.55, O 2.67", "next_site_eV": 1.98, "neighbours_there_Å": "O 2.23, O 2.28", "guest_moves_Å": 3.1, "film's_largest_move_Å": 1.1, "lesser_sites_passed": 1}, {"top_eV": 2.91, "neighbours_at_the_top_Å": "O 2.10, O 2.74", "next_site_eV": 0.79, "neighbours_there_Å": "C 2.08, C 2.22, O 2.30, Si 2.44", "guest_moves_Å": 7.2, "film's_largest_move_Å": 2.0, "lesser_sites_passed": 3}], "film's_bonds_changed_at_the_end": {"made": {"Si–O": 2}}, "lasting_change_in_the_film_eV": -2.81}}}, "doubts": ["Some of these results are doubtful; see the notes after them."], "notes_on_the_results": {"doubts": ["The highest top in cell 1 is the highest point of a pull or a band, as no saddle converged, so it's rough.", "In cell 1 the single points put the barrier far from the search's own, so an electronic state probably differs.", "At the highest top in cell 3, the state in r²SCAN, r²SCAN+rVV10, PBEsol and HSE06 has a moment of about 1 μB, but the structure was found with 3.", "At the highest top in cell 3, the program questions the state or energy in DD-PBE0 (changed_filling).", "The highest top in cell 3 is the highest point of a pull or a band, as no saddle converged, so it's rough.", "In cell 3 the single points put the barrier far from the search's own, so an electronic state probably differs.", "In cell 3 the guest leaves the film damaged, so a lower way probably exists, which may be a collective one."]}, "run_times": ["further relaxations at one charge, in r²SCAN at the searches' cutoff, in our DFT code, 3 runs (117 atoms): 181 to 244 s each on one H100.", "a stretch of the search for hops, in r²SCAN at the searches' cutoff, in our DFT code, 8 runs (117 atoms): 795 to 4,251 s each on one H100.", "searches for saddles and their ends with a learned potential, and not DFT, 6 runs (117 atoms): 541 to 769 s each on one shared H100.", "saddles from proposed paths, in r²SCAN at the searches' cutoff, in our DFT code, 3 runs (117 atoms): 555 to 798 s each on one H100.", "a stretch of the search for hops, in r²SCAN, in our DFT code, with no result as it stopped with an error: 4,206 s on one H100.", "a stretch of the search for hops, in r²SCAN at the searches' cutoff, in our DFT code (117 atoms): 10,321 s on 16 vCPUs (Intel Xeon 6975P-C).", "bands that could complete a lower chain, in r²SCAN at the searches' cutoff, in our DFT code, 2 runs (117 atoms): 25 to 116 s each on one H100.", "single points in r²SCAN, with the search for lower states, in our DFT code, 10 runs (116 to 117 atoms): 166 to 1,015 s each on 8 vCPUs (AMD EPYC 9755).", "single points in r²SCAN, then r²SCAN+rVV10, then PBEsol, with the search for lower states, in our DFT code, 9 runs (117 atoms): 193 to 532 s each on 8 vCPUs (AMD EPYC 9755).", "single points in HSE06, then DD-PBE0, with the search for lower states, in our DFT code, 9 runs (117 atoms): 27 to 65 s each on one H100.", "relaxations of the film with the guest taken out, in r²SCAN at the searches' cutoff, in our DFT code, 3 runs (116 atoms): 314 to 356 s each on 4 vCPUs (AMD EPYC 9755)."]}